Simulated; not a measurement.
{"material": "amorphous SiO₂/largely crystalline HfO₂ with an oxide layer of 75% Ge and 25% Sc", "family": "dipole layers between amorphous silica and largely crystalline hafnia", "design": {"dopant": "Ge", "codopant": "Sc", "share": 25}, "added_cations_1e14_per_cm2": {"Ge": 5.44, "Sc": 1.81}, "method": "Learned potentials made this structure. NEP89 quenched the two films, and PET-MAD relaxed them, and then, with every mass set to 25 u, melted the middle of the stack at 5000 K, held it at 3200 K for 4.5 ps, cooled it to 1400 K in 9 ps and then to 100 K, and relaxed it. r²SCAN at 500 eV (PAW, Γ point, dipole correction) then relaxed it for up to 12 steps, towards 0.12 eV/Å. Atoms tagged 0 stayed where the potentials put them, and those tagged 2 moved as one body. The undoped stacks' and crystalline oxides' values were calculated beforehand in the DFT code, with the same PAW files. A threshold shift is the vacuum step of a blank, which is the same stack with a layer of HfO₂, less this stack's.", "check_against_measurements": "This method missed its check: for six elements, differences between mean shifts were 0.32 V off, where 0.25 was allowed and predicting no change gives 0.44. That supports a large change's direction, and not its size. The other quantities are unchecked. No measured shift was compared for Ge. Measured with Sc alone, in other stacks: −0.05 V for a whole film of its oxide, with fixed charge taken out (Adachi et al., ECS Transactions 11(4), 157, 2007).", "limits": "There is no silicon channel, gate metal or fixed charge, and the layer was put at the interface by hand. The potentials have no explicit long-range electrostatics. PET-MAD's energies favour large dipoles more than r²SCAN's do, so it probably exaggerates differences between layers. The slab's free faces can set its gap. The melt's height is fixed by an assumed volume for each oxide, which the added thickness mostly repeats.", "note": "This is one small glass. Its step scatters from glass to glass by 0.6 to 1.2 V, depending on the layer, so only the mean of many is a prediction. A state's shares are as the DFT code divides it among the atoms, and another division would give other shares.", "zero_of_the_shifts": "The blank only adds HfO₂ to HfO₂, which should shift nothing, yet its vacuum step lies 0.26 ± 0.05 V from that of the stack with no layer, for an unknown cause. So the zero of these shifts is unsure by about that much, and those from the blank were mostly more negative than the measured ones. This layer's mean shift is negative from the blank and positive from the stack with no layer, so the calculation doesn't show which way it moves a threshold.", "threshold_shift_of_all_cells_V": {"mean": -0.176, "standard_error": 0.079, "cells": 125, "mean_from_the_stack_with_no_layer": 0.093}, "r2SCAN": {"vacuum_step_hafnia_less_silica_eV": -0.386, "slab_gap_eV": 3.449, "highest_filled_state_shares": {"Si": 0.0, "O": 0.94, "Hf": 0.06, "Ge": 0.0, "Sc": 0.0}, "lowest_empty_state_shares": {"Si": 0.09, "O": 0.6, "Hf": 0.07, "Ge": 0.15, "Sc": 0.08}, "threshold_shift_V": -0.881, "largest_force_left_eV_per_angstrom": 0.108, "dopants": {"Ge": {"effective_coordination_number": 4.25, "oxygen_bond_angstrom": 1.783, "share_of_its_oxygens_on_Si": 0.26, "share_of_its_oxygens_on_Hf": 0.7}, "Sc": {"effective_coordination_number": 4.18, "oxygen_bond_angstrom": 2.046, "share_of_its_oxygens_on_Si": 0.88, "share_of_its_oxygens_on_Hf": 0.5}}, "Si_O_Si_bridges": 39, "oxygens_on_one_Si": 18, "O_O_bonds": 0}, "structure_from_the_learned_potentials": {"cell_angstrom": [10.5, 10.5, 29.0], "elements": "Si O Si O O O O O O Si O O Si O O O Si O O O Si O O O Si O O O O O Si O Si Si Si Si Si Si O O O O O Si Si O O O Si O O Si O Si Si O O Si O Si O O O O Si O O O O O Si O O O O Hf O O O O Hf O O Hf O Hf Hf O O O O O Hf O Hf O Hf O Hf Hf Hf O Hf O Hf O Hf O Hf O O Hf O O Hf O Hf O O O O O O Hf Hf Hf Hf O O O O Hf O O O O O O O O O Hf O O O Ge Ge O O O Sc O Ge Sc Ge Ge O Ge O O O O O O O O O", "tags": "11010110011110111000000011111010111100011100100100101001100110111001000112222112122212121111211211121212221122211211221112111221122222221111221211111111111111111111111", "positions_angstrom": [[9.911, 4.761, 11.399], [9.292, 8.256, 17.275], [9.562, 9.841, 6.482], [10.383, 8.386, 12.122], [8.583, 8.67, 5.874], [1.475, 1.766, 12.191], [8.548, 5.132, 10.648], [3.155, 3.699, 8.037], [9.185, 4.072, 5.778], [2.506, 4.611, 11.013], [6.079, 3.512, 10.068], [3.435, 2.368, 13.836], [7.375, 8.338, 9.682], [2.905, 9.26, 7.77], [2.807, 0.518, 10.052], [8.168, 1.918, 10.078], [2.603, 9.519, 9.402], [1.441, 1.63, 7.473], [7.373, 2.01, 5.957], [2.531, 6.176, 7.487], [7.741, 3.559, 6.408], [5.068, 5.57, 7.767], [2.299, 7.861, 5.547], [6.284, 1.317, 8.228], [3.146, 1.574, 15.241], [1.144, 2.558, 9.66], [8.897, 8.644, 10.064], [2.897, 6.052, 17.733], [2.021, 0.792, 17.836], [8.574, 0.166, 7.499], [5.194, 8.355, 10.791], [7.752, 3.458, 8.064], [6.494, 5.431, 14.563], [6.983, 2.535, 9.157], [9.016, 1.694, 11.418], [2.215, 10.056, 16.763], [7.122, 0.737, 6.972], [2.515, 6.272, 5.87], [0.587, 4.054, 7.493], [3.753, 8.566, 10.119], [3.29, 10.488, 15.593], [3.387, 5.521, 9.946], [2.121, 0.061, 5.569], [1.067, 1.28, 5.904], [9.512, 7.338, 13.022], [4.037, 5.784, 5.393], [10.129, 0.573, 5.57], [1.077, 9.113, 9.875], [3.575, 5.255, 8.322], [0.416, 9.106, 6.994], [9.801, 3.148, 11.858], [7.108, 8.424, 6.573], [0.9, 4.917, 10.708], [5.492, 5.781, 6.207], [1.964, 9.177, 6.444], [6.312, 9.454, 10.266], [8.006, 5.084, 14.913], [1.657, 3.068, 8.209], [7.347, 8.009, 8.133], [2.164, 1.861, 10.737], [6.291, 7.108, 10.28], [6.373, 9.893, 6.414], [2.586, 4.753, 12.627], [3.202, 3.124, 10.82], [10.225, 9.296, 10.785], [0.985, 2.749, 5.195], [1.237, 5.369, 5.322], [9.95, 0.369, 11.112], [6.233, 7.219, 5.941], [6.572, 4.59, 5.881], [0.334, 4.105, 5.892], [5.106, 8.106, 12.375], [0.256, 3.045, 16.986], [2.403, 8.086, 21.985], [0.64, 3.153, 23.8], [4.152, 6.973, 22.271], [5.898, 5.566, 21.786], [1.634, 3.666, 19.067], [4.153, 1.234, 20.126], [7.656, 0.346, 23.736], [10.193, 1.29, 16.061], [4.148, 3.157, 23.798], [0.646, 0.344, 23.742], [4.146, 1.722, 22.273], [7.563, 4.264, 20.222], [0.652, 6.97, 22.278], [7.569, 7.704, 18.267], [7.644, 3.156, 23.796], [1.498, 1.647, 15.067], [4.077, 4.176, 20.059], [2.314, 4.611, 15.103], [9.99, 3.082, 14.685], [9.394, 4.305, 23.373], [7.593, 1.487, 19.988], [5.722, 5.108, 19.739], [2.39, 0.309, 21.788], [9.621, 10.316, 19.733], [4.188, 9.281, 19.788], [9.306, 5.436, 19.717], [2.394, 4.305, 23.373], [4.292, 7.774, 18.405], [5.896, 2.837, 21.978], [5.807, 2.577, 16.664], [4.144, 5.596, 23.739], [0.642, 1.719, 22.271], [4.158, 8.405, 23.8], [1.2, 3.111, 13.669], [0.614, 6.277, 20.056], [5.897, 4.306, 23.367], [7.652, 8.405, 23.797], [5.902, 8.089, 21.976], [5.861, 0.054, 19.476], [8.498, 5.678, 17.85], [9.395, 5.565, 21.792], [2.473, 5.251, 19.694], [6.2, 7.05, 14.774], [9.405, 9.558, 23.369], [9.406, 8.087, 21.984], [0.694, 1.427, 20.138], [0.777, 9.349, 19.814], [0.695, 9.802, 16.123], [0.657, 8.402, 23.805], [5.444, 4.595, 15.488], [9.213, 4.399, 16.337], [2.531, 10.479, 19.707], [7.647, 1.721, 22.267], [5.905, 9.555, 23.368], [5.858, 6.422, 18.181], [9.828, 0.967, 18.067], [5.899, 0.313, 21.786], [7.643, 5.598, 23.745], [7.652, 6.972, 22.272], [4.149, 0.346, 23.741], [2.393, 2.833, 21.988], [9.4, 0.312, 21.781], [2.388, 5.561, 21.79], [8.748, 0.405, 15.132], [1.695, 7.507, 15.62], [4.087, 6.72, 20.109], [7.845, 9.405, 19.475], [0.646, 5.594, 23.75], [2.403, 9.555, 23.373], [5.915, 8.89, 17.995], [9.394, 2.84, 21.979], [6.476, 9.82, 13.938], [7.396, 0.797, 14.139], [1.906, 5.861, 16.272], [7.816, 6.848, 20.102], [9.622, 7.749, 14.565], [6.084, 3.555, 18.428], [6.639, 5.099, 11.039], [6.333, 1.951, 14.817], [0.456, 2.465, 18.675], [4.066, 4.225, 14.031], [0.013, 8.006, 16.053], [7.732, 2.948, 18.976], [3.849, 2.488, 16.337], [6.494, 8.178, 13.483], [0.174, 5.812, 16.554], [2.748, 8.885, 17.694], [9.525, 3.438, 19.213], [8.029, 2.863, 17.102], [7.992, 1.348, 12.598], [9.982, 5.786, 12.708], [5.946, 5.034, 13.025], [7.911, 7.531, 12.621], [5.902, 0.991, 17.774]]}, "structure_after_r2SCAN": {"cell_angstrom": [10.5, 10.5, 29.0], "elements": "Si O Si O O O O O O Si O O Si O O O Si O O O Si O O O Si O O O O O Si O Si Si Si Si Si Si O O O O O Si Si O O O Si O O Si O Si Si O O Si O Si O O O O Si O O O O O Si O O O O Hf O O O O Hf O O Hf O Hf Hf O O O O O Hf O Hf O Hf O Hf Hf Hf O Hf O Hf O Hf O Hf O O Hf O O Hf O Hf O O O O O O Hf Hf Hf Hf O O O O Hf O O O O O O O O O Hf O O O Ge Ge O O O Sc O Ge Sc Ge Ge O Ge O O O O O O O O O", "tags": "11010110011110111000000011111010111100011100100100101001100110111001000112222112122212121111211211121212221122211211221112111221122222221111221211111111111111111111111", "positions_angstrom": [[10.132, 4.601, 11.406], [9.966, 7.965, 17.246], [9.562, 9.841, 6.482], [10.575, 8.262, 12.06], [8.583, 8.67, 5.874], [1.71, 1.803, 12.156], [8.86, 5.125, 10.572], [3.155, 3.699, 8.037], [9.185, 4.072, 5.778], [2.812, 4.488, 11.042], [6.321, 3.44, 10.202], [3.967, 2.057, 13.674], [7.527, 8.302, 9.68], [2.905, 9.26, 7.77], [2.899, 0.439, 10.023], [8.314, 1.728, 9.914], [2.749, 9.433, 9.412], [1.441, 1.63, 7.473], [7.373, 2.01, 5.957], [2.531, 6.176, 7.487], [7.741, 3.559, 6.408], [5.068, 5.57, 7.767], [2.299, 7.861, 5.547], [6.284, 1.317, 8.228], [3.701, 1.281, 15.093], [1.215, 2.503, 9.656], [9.072, 8.543, 9.993], [3.546, 5.798, 17.65], [2.676, 0.537, 17.75], [8.574, 0.166, 7.499], [5.4, 8.33, 10.848], [7.752, 3.458, 8.064], [6.981, 5.286, 14.618], [7.083, 2.467, 9.169], [9.183, 1.537, 11.255], [2.833, 9.791, 16.677], [7.122, 0.737, 6.972], [2.515, 6.272, 5.87], [0.587, 4.054, 7.493], [3.972, 8.547, 10.124], [3.849, 10.207, 15.448], [3.516, 5.5, 9.942], [2.121, 0.061, 5.569], [1.067, 1.28, 5.904], [9.803, 7.191, 13.016], [4.037, 5.784, 5.393], [10.129, 0.573, 5.57], [1.268, 8.926, 9.861], [3.575, 5.255, 8.322], [0.416, 9.106, 6.994], [9.822, 3.002, 11.704], [7.108, 8.424, 6.573], [1.186, 4.737, 10.871], [5.492, 5.781, 6.207], [1.964, 9.177, 6.444], [6.512, 9.427, 10.315], [8.5, 5.008, 14.981], [1.657, 3.068, 8.209], [7.347, 8.009, 8.133], [2.31, 1.814, 10.666], [6.49, 7.071, 10.333], [6.373, 9.893, 6.414], [3.134, 4.549, 12.621], [3.412, 3.012, 10.641], [10.41, 9.167, 10.73], [0.985, 2.749, 5.195], [1.237, 5.369, 5.322], [10.208, 0.266, 10.968], [6.233, 7.219, 5.941], [6.572, 4.59, 5.881], [0.334, 4.105, 5.892], [5.368, 8.092, 12.441], [0.883, 2.761, 16.883], [3.125, 7.702, 21.902], [1.362, 2.769, 23.717], [4.874, 6.589, 22.189], [6.619, 5.182, 21.703], [2.365, 3.332, 18.924], [4.864, 0.88, 20.04], [8.378, -0.038, 23.654], [10.727, 1.038, 15.994], [4.87, 2.773, 23.716], [1.368, -0.04, 23.66], [4.867, 1.338, 22.191], [8.288, 3.88, 20.157], [1.374, 6.586, 22.196], [8.264, 7.374, 18.24], [8.365, 2.772, 23.713], [2.051, 1.422, 15.008], [4.82, 3.83, 19.929], [2.968, 4.357, 15.079], [10.551, 2.997, 14.591], [10.116, 3.922, 23.29], [8.294, 1.122, 19.872], [6.462, 4.785, 19.656], [3.112, -0.075, 21.706], [10.33, 9.971, 19.646], [4.875, 8.93, 19.72], [10.026, 5.051, 19.664], [3.116, 3.921, 23.291], [4.982, 7.464, 18.321], [6.617, 2.453, 21.896], [6.407, 2.281, 16.633], [4.866, 5.213, 23.657], [1.364, 1.335, 22.188], [4.88, 8.021, 23.717], [1.808, 2.999, 13.74], [1.333, 5.898, 19.978], [6.619, 3.923, 23.285], [8.373, 8.022, 23.715], [6.624, 7.705, 21.894], [6.558, -0.294, 19.4], [9.187, 5.353, 17.821], [10.117, 5.182, 21.71], [3.202, 4.9, 19.61], [6.527, 6.872, 14.802], [10.127, 9.174, 23.286], [10.127, 7.703, 21.902], [1.407, 1.084, 20.04], [1.486, 9.01, 19.711], [1.297, 9.552, 16.058], [1.378, 8.018, 23.723], [5.985, 4.366, 15.513], [9.802, 4.154, 16.253], [3.234, 10.15, 19.617], [8.369, 1.338, 22.184], [6.626, 9.171, 23.286], [6.557, 6.118, 18.097], [10.5, 0.626, 17.973], [6.621, -0.071, 21.703], [8.365, 5.214, 23.663], [8.373, 6.588, 22.19], [4.87, -0.038, 23.659], [3.115, 2.45, 21.905], [10.122, -0.072, 21.699], [3.11, 5.177, 21.707], [9.373, 0.252, 14.841], [2.302, 7.266, 15.537], [4.803, 6.369, 20.012], [8.554, 9.044, 19.453], [1.368, 5.21, 23.668], [3.125, 9.171, 23.291], [6.622, 8.582, 17.949], [10.116, 2.456, 21.897], [6.894, 9.643, 14.131], [7.884, 0.598, 14.04], [2.532, 5.63, 16.214], [8.51, 6.459, 20.042], [10.12, 7.597, 14.53], [6.845, 3.27, 18.32], [6.985, 5.058, 11.059], [6.95, 1.847, 14.741], [1.202, 2.112, 18.543], [4.713, 3.87, 14.031], [0.622, 7.771, 15.957], [8.47, 2.594, 18.883], [4.474, 2.212, 16.134], [6.778, 8.046, 13.539], [0.798, 5.53, 16.413], [3.456, 8.651, 17.596], [10.256, 3.066, 19.135], [8.733, 2.483, 16.978], [8.16, 1.02, 12.382], [10.2, 5.63, 12.707], [6.447, 4.874, 13.069], [8.188, 7.388, 12.685], [6.507, 0.68, 17.691]]}, "run_times": ["melt and quench of 2 cells with the learned potential PET-MAD, 64 runs (167 atoms): 2,068 to 11,118 s each on 4 vCPUs (AMD EPYC, Intel Xeon).", "r²SCAN relaxation, 128 runs (167 atoms): 99 to 1,210 s each on 16 vCPUs (AMD EPYC, Intel Xeon).", "HSE06 single point, 4 runs (167 atoms): 429 to 736 s each on 16 vCPUs (AMD EPYC)."]}